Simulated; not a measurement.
{"reaction": "AlH2(NEtMe) → AlH3 + MeN=CHMe", "what": "β-Hydride elimination from NEtMe in (ethylmethylamido)dihydridoaluminium, in the gas", "ligands": {"NEtMe": "ethylmethylamido"}, "about": "Each species is calculated as one uncharged molecule in vacuum, in its lowest form found, whatever its form in a real solid, liquid or vapour. Molecules are chosen to fill series, and some have never been made.", "series": ["β-Hydride elimination from NEtMe in MH2(NEtMe), in the gas", "β-Hydride elimination from X in AlH2X, in the gas", "β-Hydride elimination from NEtMe in Al(NEtMe)Z2, in the gas"], "method": {"program": "The DFT code, in Gaussian basis sets, with all electrons and scalar relativity (X2C).", "structures": "Shapes, conformers and spins were searched with the learned potential OrbMol-v2. The lowest few of each spin were then relaxed in PBE0-D3(BJ), which also gave the harmonic vibrations. That used x2c-TZVPPall on C and H, and the energies' basis on other atoms.", "energies": "Single points on those structures, each with a search for lower electronic states, in x2c-TZVPPall (quadruple zeta from K on) with added diffuse functions, and with no counterpoise correction. Open shells are unrestricted, and so is a singlet where that lowers it. Each species has the spin that is lowest in ωB97M-V, which is the main method. ωB97M(2) is a double hybrid.", "CCSD(T)": "On restricted Hartree–Fock orbitals, in x2c-TZVPPall, plus MP2's change on going to x2c-QZVPPall with added diffuse functions. Hf to Hg instead have cc-pwCVTZ-PP and cc-pwCVQZ-PP, with core potentials. The valence is correlated, with any shells just under it, and the rest is frozen. It isn't extrapolated to a complete basis.", "thermal_terms": "An ideal gas at 1 bar, of rigid rotors with PBE0-D3(BJ)'s unscaled harmonic vibrations. The entropy of modes under about 100 cm⁻¹ is damped by Grimme's formula. Only one conformer counts, so entropies and free energies of floppy molecules are rough. All the methods share these terms, and the spin–orbit shift.", "charges_and_bond_orders": "Intrinsic charges and spin populations come from the DFT code's own form of intrinsic atomic orbitals, and bond orders are Wiberg–Mayer indices in similar orbitals.", "spin_orbit_coupling": "Only degenerate radicals' first-order lowering is counted, from their PBE0 orbitals, or for a free atom from the DFT code's built-in PBE atom."}, "check_against_measurements": "This kind of step is unchecked, as the check had no such case. On 16 measured enthalpies of reductive elimination (of H2, CH4, SiH4 or a halogen, mostly from groups 13 and 14), ωB97M-V is off by a mean of 11 kJ/mol (3.7%), and passes the marks that were set beforehand.", "check_of_the_search": "Of 139 random reactions that were searched again, with 2.5 times the effort and other random starts, 0 of 263 species and 2 of 32 saddles came out over 4 kJ/mol lower. The largest fall in a barrier was 41 kJ/mol (13%). The reaction enthalpies moved by a mean of 0.1 kJ/mol (0.04%). That leaves out 1 whose repeat hadn't ended.", "products_less_reactants": {"enthalpy_at_298_K_kJ_per_mol": {"ωB97M-V": 169.9, "PBE0-D3(BJ)": 176.8, "r²SCAN-D4": 173.3, "ωB97M(2)": 170.5, "CCSD(T)": 169.9}, "agreement": "The 5 values agree on its sign. They span 7 kJ/mol, or 4% of ωB97M-V's.", "its_parts_kJ_per_mol": {"ωB97M-V electronic energy": 191.0, "spin–orbit shift": 0.0, "PBE0-D3(BJ) zero-point energy": -25.3, "heating to 298 K": 4.3}, "PBE0-D3(BJ)_entropy_at_298_K_J_per_mol_K": 147, "ωB97M-V_Gibbs_energy_at_1_bar_kJ_per_mol": {"298 K": 126, "500 K": 96, "700 K": 66}, "D3(BJ)_dispersion's_part_of_PBE0's_value_kJ_per_mol": 9.8}, "barrier": {"path": "One step, in the reactant's spin, in which a hydrogen moves from the ligand's β carbon to the centre, through a four-membered ring. No other mechanism was searched, and one may be faster.", "search": "It's the lowest found in 16 tries with the learned potential OrbMol-v2, refined in PBE0-D3(BJ). Only the potential's own saddle, which lies close by, was followed downhill to both sides.", "check_against_measurements": "This reaction counts as unchecked, as the check had too few cases like it. A check on 9 measured activation energies (of β-hydride elimination from alkyls of B, Al and Ga, and of the decay of SiH4, Si2H6 and GeH4) missed its marks, as only 5 gave a saddle in PBE0. With ωB97M-V added for such saddles, 9 of the same cases give one, and ωB97M-V is off by a mean of 10 kJ/mol (6.3%), and most on Si2H6, whose saddle lies under its products. Its changes between like molecules are 83% off, and too few are clear for a verdict.", "notes": ["In enthalpy the saddle lies below the separate products, so parting those takes more than this barrier."], "from_the_separate_reactants_to_the_saddle_without_tunnelling": {"enthalpy_at_298_K_kJ_per_mol": {"ωB97M-V": 140.9, "PBE0-D3(BJ)": 134.3, "r²SCAN-D4": 123.0, "ωB97M(2)": 145.7, "CCSD(T)": 145.9}, "agreement": "The 5 values agree on its sign. They span 23 kJ/mol, or 16% of ωB97M-V's.", "its_parts_kJ_per_mol": {"ωB97M-V electronic energy": 157.2, "spin–orbit shift": 0.0, "PBE0-D3(BJ) zero-point energy": -15.1, "heating to 298 K": -1.2}, "PBE0-D3(BJ)_entropy_at_298_K_J_per_mol_K": -10, "ωB97M-V_Gibbs_energy_at_1_bar_kJ_per_mol": {"298 K": 144, "500 K": 145, "700 K": 147}, "D3(BJ)_dispersion's_part_of_PBE0's_value_kJ_per_mol": -0.9}, "saddle_in_PBE0-D3(BJ)": {"imaginary_wavenumber_cm⁻¹": 527, "breaking": [{"bond": "C–H", "length_Å": 1.823, "order": 0.22}, {"bond": "Al–N", "length_Å": 1.983, "order": 0.47}], "forming": [{"bond": "Al–H", "length_Å": 1.691, "order": 0.57}], "moving_hydrogen's_intrinsic_charge_e": -0.2, "centre's_intrinsic_charge_e": 0.65, "atoms_Å": "Al 0.000 0.000 0.000; H 1.566 -0.236 -0.026; H -0.810 1.008 -0.914; C 0.072 -2.211 2.030; C -1.046 -1.596 1.259; N -1.067 -1.671 -0.061; C -2.378 -1.489 -0.675; H 1.013 -2.151 1.484; H -0.173 -3.271 2.160; H 0.180 -1.752 3.011; H -1.982 -1.448 1.806; H -0.558 0.129 1.591; H -2.925 -0.632 -0.262; H -2.259 -1.328 -1.745; H -2.982 -2.388 -0.528"}}, "rates": {"method": "Transition-state theory for this one path, with no tunnelling or recrossing. It's capped where the step or its reverse would outrun the collisions of hard spheres 5 Å across. It's the forward rate alone, in the high-pressure limit, so a small molecule at a reactor's pressure can be far slower, and a surface far faster. The rates aren't checked against measurements, and an error of 10 kJ/mol changes one 8-fold at 300 °C. The methods share their entropies, whose error can be tenfold too, and isn't in the spread.", "200 °C": {"log10_of_the_rate_per_s": {"ωB97M-V": -3.0, "PBE0-D3(BJ)": -2.3, "r²SCAN-D4": -1.4, "ωB97M(2)": -3.6, "CCSD(T)": -3.6}, "spread_across_methods_in_powers_of_ten": 2.2, "in_ωB97M-V": {"set_by": "the saddle", "ΔH_kJ_per_mol": 141, "log10_of_the_prefactor_of_exp(−ΔH/RT)_per_s": 12.5}}, "300 °C": {"log10_of_the_rate_per_s": {"ωB97M-V": -0.2, "PBE0-D3(BJ)": 0.4, "r²SCAN-D4": 1.4, "ωB97M(2)": -0.7, "CCSD(T)": -0.7}, "spread_across_methods_in_powers_of_ten": 2.1, "in_ωB97M-V": {"set_by": "the saddle", "ΔH_kJ_per_mol": 141, "log10_of_the_prefactor_of_exp(−ΔH/RT)_per_s": 12.6}}, "400 °C": {"log10_of_the_rate_per_s": {"ωB97M-V": 1.8, "PBE0-D3(BJ)": 2.3, "r²SCAN-D4": 3.2, "ωB97M(2)": 1.4, "CCSD(T)": 1.4}, "spread_across_methods_in_powers_of_ten": 1.8, "in_ωB97M-V": {"set_by": "the saddle", "ΔH_kJ_per_mol": 141, "log10_of_the_prefactor_of_exp(−ΔH/RT)_per_s": 12.7}}}, "species": [{"species": "AlH2(NEtMe)", "name": "(ethylmethylamido)dihydridoaluminium", "formula": "C3H10AlN", "spin": "singlet", "starts_relaxed": {"by the learned potential": 32, "by DFT, until clearly higher": 2}, "in_PBE0-D3(BJ)": {"bonds_to_the_centre": [{"ligand": "H", "count": 2, "distances_Å": {"Al–H": 1.583}, "bond_order": 0.92, "relaxed_force_constant_N_per_m": 212, "ligand's_intrinsic_charge_e": -0.23}, {"ligand": "NEtMe", "count": 1, "distances_Å": {"Al–N": 1.771}, "bond_order": 0.99, "relaxed_force_constant_N_per_m": 388, "ligand's_intrinsic_charge_e": -0.35}], "angles_degrees": {"H–Al–H": [125], "H–Al–N": [117, 118]}, "centre's_charge_e": {"intrinsic": 0.81, "Bader": 2.27}, "dipole_moment_D": 1.05, "highest_filled_level_eV": -6.46, "orbital_gap_eV": 5.6, "zero_point_energy_kJ_per_mol": 326.3, "entropy_at_298_K_J_per_mol_K": 354, "strongest_harmonic_infrared_bands_[cm⁻¹,km/mol]": [[584, 174], [767, 247], [1223, 84], [1928, 345], [2991, 85]], "atoms_Å": "Al 0.000 0.000 0.000; H -0.167 0.924 -1.274; H 1.365 -0.283 0.749; C -2.145 -1.111 3.015; C -1.432 -1.663 1.791; N -1.454 -0.785 0.638; C -2.763 -0.628 0.046; H -1.699 -0.163 3.324; H -2.069 -1.812 3.849; H -3.206 -0.939 2.826; H -0.389 -1.867 2.050; H -1.879 -2.632 1.520; H -3.475 -0.137 0.719; H -2.699 -0.021 -0.859; H -3.191 -1.600 -0.233"}}, {"species": "AlH3", "name": "aluminium trihydride", "formula": "H3Al", "spin": "singlet", "starts_relaxed": {"by the learned potential": 16, "by DFT, until clearly higher": 3}, "in_PBE0-D3(BJ)": {"bonds_to_the_centre": [{"ligand": "H", "count": 3, "distances_Å": {"Al–H": 1.584}, "bond_order": 0.93, "relaxed_force_constant_N_per_m": 212, "ligand's_intrinsic_charge_e": -0.23}], "angles_degrees": {"H–Al–H": [120]}, "centre's_charge_e": {"intrinsic": 0.7, "Bader": 2.22}, "dipole_moment_D": 0.0, "highest_filled_level_eV": -8.57, "orbital_gap_eV": 6.8, "zero_point_energy_kJ_per_mol": 48.1, "entropy_at_298_K_J_per_mol_K": 208, "strongest_harmonic_infrared_bands_[cm⁻¹,km/mol]": [[702, 324], [785, 414], [1927, 516]], "atoms_Å": "Al 0.000 0.000 0.000; H 0.311 0.949 -1.230; H 1.128 -0.303 1.071; H -1.438 -0.645 0.160"}}, {"species": "MeN=CHMe", "name": "N-methylethanimine", "formula": "C3H7N", "smiles": "CC=NC", "spin": "singlet"}], "run_times": ["search over shapes, conformers and spins, with the learned potential OrbMol-v2, 3 runs (4 to 15 atoms): 11 to 93 s each on 4 vCPUs (AMD EPYC, Intel Xeon).", "PBE0-D3(BJ) relaxations and vibrations, in the DFT code, 3 runs (4 to 15 atoms): 15 to 117 s each on 4 vCPUs (AMD EPYC).", "single points in four functionals, with PBE0's charges and bond orders, in the DFT code, 4 runs (4 to 15 atoms): 12 to 102 s each on 4 vCPUs (AMD EPYC).", "CCSD(T) in a triple-zeta basis, and MP2 in a quadruple-zeta one, in the DFT code, 2 runs (15 atoms): 42 to 44 s each on 16 vCPUs (AMD EPYC).", "CCSD(T) in a triple-zeta basis, and MP2 in a quadruple-zeta one, in the DFT code (4 atoms): 5 s on 4 vCPUs (AMD EPYC).", "CCSD(T) in a triple-zeta basis, and MP2 in a quadruple-zeta one, in the DFT code (11 atoms): 12 s on 8 vCPUs (AMD EPYC).", "search for the saddle point, with the learned potential OrbMol-v2 (15 atoms): 203 s on 4 vCPUs (AMD EPYC).", "PBE0-D3(BJ) saddle search and vibrations, in the DFT code (15 atoms): 87 s on 4 vCPUs (AMD EPYC)."]}